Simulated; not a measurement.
{"material": "P6₃22 Ni₃N(0001) on P-6m2 MoC(10-11)", "family": "joints between two conductors", "design": {"substrate": "MoC", "film": "Ni3N", "fit": 1}, "method": "One abrupt interface between two stoichiometric slabs in vacuum, at 0 K, with the film strained to the substrate. Indices are on the axes of each space group's standard setting. Each crystal was relaxed beforehand in r²SCAN+rVV10 in VASP. The learned potential PET-MAD ranked its faces and endings, and with D3 chose the arrangement, and but for magnetic metals and some other magnets set the film's thinning and inner displacements and each slab's far face, which DFT holds as they are. r²SCAN+rVV10 in our DFT code (PAW, 480 eV, dipole correction) relaxed up to 6 Å on each side of the interface, and the same atoms of each slab alone, for up to three pairs of endings. The values are those of the pair with the highest work of separation less the cost of its two cuts, which is the potential's less what the bare slabs gain in DFT.", "check_against_measurements": {"summary": "The works were compared with published values for 30 pairs. The 6 pairs of solid elements, whose values rest on estimated surface energies, were 0.27 J/m² off (root mean square), but the 24 of a metal on a carbide, nitride or boride, mostly measured as liquid drops and then raised by 28% (the median by which the solid metals' calculated surface energies exceed their liquids' measured surface tensions), were 1.3 J/m² too high on average, and their differences hardly beat predicting none (1.15 against 1.26 J/m²). The work functions of 41 faces, nearly all of elements, were 0.31 eV off, and 0.11 eV too low on average. Works between other compounds, and the distance, are unchecked. About a fifth of the library was added after this comparison: most of its magnets, ordered alloys and semimetals, every crystal of over 24 atoms, and those with Pr, Nd or a noble gas.", "properties": {"work of separation": {"bar": "missed, with an error in a change of 1.18 J/m², against a bar of 0.45 and 1.44 for predicting no change", "least_change_taken_as_resolved": "1.45 J/m²"}, "contact potential": {"bar": "missed, with an error in a change of 0.41 eV, against a bar of 0.30 and 0.82 for predicting no change", "least_change_taken_as_resolved": "0.45 eV"}}}, "warnings": ["Nothing tests whether the two crystals would react, or whether this interface could be grown. Other faces, endings or oxygen contents can give very different values."], "substrate": {"formula": "MoC", "space_group": "P-6m2", "lattice_lengths_A": [2.909, 2.909, 2.82], "face": "(10-11)", "cells_in_the_ending": 1, "outer_planes_before_relaxing": "Mo, C at 0.3 Å, Mo at 1.9 Å, C at 2.2 Å", "bare_work_function_eV": 4.04}, "film": {"formula": "Ni3N", "space_group": "P6_322", "lattice_lengths_A": [4.57, 4.57, 4.228], "face": "(0001)", "cells_in_the_ending": 1, "outer_planes_before_relaxing": "Ni₃, N at 1.1 Å, Ni₃ at 2.1 Å", "note": "The lattice lengths are the unstrained crystal's, and the bare levels the strained film's.", "bare_work_function_eV": 5.52}, "fit": "4 cells of Ni₃N(0001) on 6 of MoC(10-11), with [1-100] along [10-1-2], in 66.0 Å² and 180 atoms; the film is strained by −4.5% and −4.5% in the plane and +5.9% along its normal", "values": {"work_of_separation_J_per_m2": 4.41, "shortest_distance_across_A": 2.0, "contact_potential_eV": 1.47}, "standard_errors": {}, "definitions": {"work_of_separation_J_per_m2": "The energy to part the interface into two relaxed slabs, with the film still strained.", "shortest_distance_across_A": "The shortest distance between an atom of the substrate and one of the film.", "contact_potential_eV": "The film's work function less the substrate's, on the bare faces that join."}, "search": ["the learned potential PET-MAD, with D3's dispersion, relaxed 32 placings of 2 pairs of endings, and has a work of separation of 4.40 J/m² for this one", "MoC ends, before relaxing and in one cell of its face, in Mo, C at 0.3 Å, Mo at 1.9 Å, C at 2.2 Å", "Ni₃N ends, before relaxing and in one cell of its face, in Ni₃, N at 1.1 Å, Ni₃ at 2.1 Å", "Ni₃N is chiral, and the search may have laid it in either hand"], "other_endings": ["in the same DFT with Ni₃N ending in N, Ni₃ at 1.1 Å, N at 2.1 Å, which ranks 0.32 J/m² behind: contact potential +1.81 eV and work of separation 4.08 J/m² (its joined cell's furthest atom, of N, moved 1.25 Å; less sure, for a rearranged joined cell)"], "bonding": "shortest distance across 2.00 Å (Ni–C, the film's atom first); contacts within 1.17 times their covalent radii and 0.7 Å of both atoms' shortest: Ni–C 9.1 per nm² at 2.00–2.11 Å, Ni–Mo 27.3 per nm² at 2.39–2.77 Å", "structure": {"cell_A": [[0.0, 7.562, 0.0], [-8.726, 0.0, 0.0], [0.0, 0.0, 40.32]], "symbols": "C Mo C Mo C Mo C Mo C Mo C Mo C Mo C Mo C Mo C Mo C Mo C Mo C Mo C Mo C Mo C Mo C Mo C Mo C Mo C Mo C Mo C Mo C Mo C Mo C Mo C Mo C Mo C Mo C Mo C Mo C Mo C Mo C Mo C Mo C Mo C Mo C Mo C Mo C Mo C Mo C Mo C Mo N Ni Ni Ni N Ni Ni Ni N Ni Ni Ni N Ni Ni Ni N Ni Ni Ni N Ni Ni Ni N Ni Ni Ni N Ni Ni Ni N Ni Ni Ni N Ni Ni Ni N Ni Ni Ni N Ni Ni Ni N Ni Ni Ni N Ni Ni Ni N Ni Ni Ni N Ni Ni Ni N Ni Ni Ni N Ni Ni Ni N Ni Ni Ni N Ni Ni Ni N Ni Ni Ni N Ni Ni Ni N Ni Ni Ni N Ni Ni Ni", "substrate_atoms": 84, "positions_from_the_learned_potential_A": [[-4.36, 6.6, 7.34], [-5.82, 5.07, 7.58], [-4.36, 4.54, 9.15], [-4.36, 6.7, 9.43], [-5.82, 6.2, 11.01], [-4.36, 4.61, 11.32], [-5.82, 4.14, 12.88], [-5.82, 6.31, 13.19], [-4.37, 5.83, 14.75], [-5.82, 4.23, 15.06], [-5.81, 7.54, 16.62], [-4.37, 5.92, 16.94], [-5.81, 5.45, 18.51], [-7.22, 3.84, 18.81], [-2.91, 2.82, 7.34], [-4.36, 1.29, 7.58], [-2.91, 0.75, 9.15], [-2.91, 2.92, 9.43], [-4.37, 2.42, 11.01], [-2.91, 0.83, 11.32], [-4.36, 0.36, 12.88], [-4.36, 2.53, 13.19], [-2.91, 2.05, 14.73], [-4.37, 0.45, 15.06], [-4.37, 3.75, 16.61], [-2.91, 2.12, 16.92], [-4.3, 1.63, 18.55], [-5.87, 0.04, 18.8], [-1.46, 6.6, 7.34], [-2.91, 5.07, 7.58], [-1.46, 4.54, 9.15], [-1.46, 6.7, 9.43], [-2.91, 6.2, 11.01], [-1.46, 4.61, 11.32], [-2.91, 4.14, 12.88], [-2.91, 6.31, 13.19], [-1.46, 5.83, 14.74], [-2.91, 4.22, 15.05], [-2.91, 7.51, 16.6], [-1.46, 5.9, 16.92], [-2.91, 5.4, 18.43], [-4.36, 3.82, 18.76], [-0.0, 2.82, 7.34], [-1.45, 1.29, 7.58], [-0.0, 0.75, 9.15], [-0.0, 2.92, 9.43], [-1.46, 2.42, 11.01], [-0.0, 0.83, 11.32], [-1.45, 0.36, 12.88], [-1.45, 2.53, 13.19], [-8.72, 2.05, 14.74], [-1.45, 0.44, 15.05], [-1.46, 3.74, 16.59], [-8.72, 2.14, 16.92], [-1.44, 1.63, 18.4], [-2.84, 0.02, 18.77], [-7.27, 6.6, 7.34], [-8.72, 5.07, 7.58], [-7.27, 4.54, 9.15], [-7.27, 6.7, 9.43], [-0.0, 6.2, 11.01], [-7.27, 4.61, 11.32], [-0.0, 4.14, 12.88], [-8.73, 6.31, 13.19], [-7.27, 5.84, 14.75], [-8.72, 4.23, 15.05], [-8.73, 7.53, 16.6], [-7.28, 5.92, 16.96], [-0.05, 5.41, 18.5], [-1.5, 3.78, 18.75], [-5.82, 2.82, 7.34], [-7.27, 1.29, 7.58], [-5.82, 0.75, 9.15], [-5.82, 2.92, 9.43], [-7.27, 2.42, 11.01], [-5.82, 0.83, 11.32], [-7.27, 0.36, 12.88], [-7.27, 2.53, 13.19], [-5.82, 2.05, 14.76], [-7.27, 0.45, 15.06], [-7.27, 3.76, 16.62], [-5.81, 2.13, 16.97], [-7.3, 1.68, 18.5], [-8.71, 0.05, 18.75], [-6.41, 6.99, 32.98], [-0.61, 4.44, 31.98], [-4.98, 7.01, 31.98], [-7.11, 5.73, 31.98], [-8.59, 5.73, 30.87], [-5.69, 5.7, 29.73], [-7.89, 7.01, 29.73], [-7.84, 4.47, 29.73], [-6.41, 6.99, 28.62], [-0.62, 4.47, 27.51], [-4.95, 7.01, 27.51], [-7.13, 5.7, 27.51], [-8.59, 5.73, 26.39], [-5.71, 5.69, 25.3], [-7.89, 7.01, 25.28], [-7.85, 4.45, 25.28], [-6.42, 6.98, 24.18], [-0.63, 4.49, 23.07], [-4.95, 6.93, 23.08], [-7.14, 5.68, 23.12], [-8.57, 5.74, 21.89], [-5.47, 5.62, 20.49], [-7.6, 6.97, 20.92], [-7.72, 4.36, 21.08], [-2.05, 6.99, 32.98], [-4.98, 4.44, 31.98], [-0.61, 7.01, 31.98], [-2.74, 5.73, 31.98], [-4.23, 5.73, 30.87], [-1.33, 5.7, 29.73], [-3.52, 7.01, 29.73], [-3.48, 4.47, 29.73], [-2.05, 6.99, 28.62], [-4.98, 4.47, 27.51], [-0.58, 7.01, 27.51], [-2.76, 5.7, 27.51], [-4.23, 5.73, 26.39], [-1.33, 5.7, 25.27], [-3.52, 7.01, 25.28], [-3.47, 4.47, 25.28], [-2.05, 6.99, 24.15], [-5.01, 4.43, 23.03], [-0.63, 6.99, 22.96], [-2.78, 5.68, 23.11], [-4.22, 5.64, 21.89], [-0.97, 5.76, 20.37], [-3.35, 6.99, 21.03], [-3.19, 4.49, 20.84], [-8.59, 3.21, 32.98], [-2.8, 0.66, 31.98], [-7.16, 3.23, 31.98], [-0.56, 1.94, 31.98], [-2.05, 1.94, 30.87], [-7.87, 1.92, 29.73], [-1.34, 3.22, 29.73], [-1.3, 0.69, 29.73], [-8.6, 3.2, 28.62], [-2.8, 0.68, 27.51], [-7.13, 3.23, 27.51], [-0.58, 1.92, 27.51], [-2.05, 1.94, 26.39], [-7.89, 1.92, 25.28], [-1.35, 3.23, 25.28], [-1.3, 0.68, 25.27], [-8.62, 3.19, 24.16], [-2.81, 0.7, 23.05], [-7.14, 3.15, 23.08], [-0.61, 1.9, 23.08], [-2.09, 1.94, 21.84], [-7.58, 1.82, 20.48], [-1.04, 3.17, 20.99], [-1.24, 0.64, 20.84], [-4.23, 3.21, 32.98], [-7.16, 0.66, 31.98], [-2.79, 3.23, 31.98], [-4.93, 1.94, 31.98], [-6.41, 1.94, 30.87], [-3.51, 1.92, 29.73], [-5.71, 3.22, 29.73], [-5.66, 0.69, 29.73], [-4.23, 3.2, 28.62], [-7.17, 0.68, 27.51], [-2.76, 3.23, 27.51], [-4.95, 1.92, 27.51], [-6.41, 1.94, 26.39], [-3.52, 1.92, 25.28], [-5.7, 3.23, 25.29], [-5.66, 0.67, 25.3], [-4.22, 3.21, 24.17], [-7.18, 0.66, 23.06], [-2.8, 3.21, 22.98], [-4.96, 1.89, 23.15], [-6.38, 1.89, 21.93], [-3.38, 1.98, 20.44], [-5.58, 3.21, 20.92], [-5.39, 0.63, 21.05]], "relaxed_positions_A": [[-4.36, 6.6, 7.34], [-5.82, 5.07, 7.58], [-4.36, 4.54, 9.15], [-4.36, 6.7, 9.43], [-5.82, 6.2, 11.01], [-4.36, 4.61, 11.32], [-5.82, 4.14, 12.88], [-5.82, 6.31, 13.19], [-4.37, 5.8, 14.76], [-5.82, 4.2, 15.06], [-5.81, 7.48, 16.64], [-4.37, 5.87, 16.95], [-5.82, 5.4, 18.52], [-7.25, 3.79, 18.81], [-2.91, 2.82, 7.34], [-4.36, 1.29, 7.58], [-2.91, 0.75, 9.15], [-2.91, 2.92, 9.43], [-4.37, 2.42, 11.01], [-2.91, 0.83, 11.32], [-4.36, 0.36, 12.88], [-4.36, 2.53, 13.19], [-2.91, 2.02, 14.76], [-4.37, 0.41, 15.06], [-4.37, 3.69, 16.62], [-2.9, 2.06, 16.95], [-4.31, 1.57, 18.59], [-5.85, -0.0, 18.81], [-1.46, 6.6, 7.34], [-2.91, 5.07, 7.58], [-1.46, 4.54, 9.15], [-1.46, 6.7, 9.43], [-2.91, 6.2, 11.01], [-1.46, 4.61, 11.32], [-2.91, 4.14, 12.88], [-2.91, 6.31, 13.19], [-1.46, 5.8, 14.76], [-2.91, 4.19, 15.06], [-2.91, 7.47, 16.64], [-1.46, 5.85, 16.93], [-2.92, 5.29, 18.56], [-4.4, 3.75, 18.73], [-0.0, 2.82, 7.34], [-1.45, 1.29, 7.58], [-0.0, 0.75, 9.15], [-0.0, 2.92, 9.43], [-1.46, 2.42, 11.01], [-0.0, 0.83, 11.32], [-1.45, 0.36, 12.88], [-1.45, 2.53, 13.19], [-8.72, 2.03, 14.75], [-1.46, 0.41, 15.06], [-1.46, 3.68, 16.63], [-8.72, 2.09, 16.94], [-1.43, 1.51, 18.55], [-2.89, -0.06, 18.79], [-7.27, 6.6, 7.34], [-8.72, 5.07, 7.58], [-7.27, 4.54, 9.15], [-7.27, 6.7, 9.43], [-0.0, 6.2, 11.01], [-7.27, 4.61, 11.32], [0.0, 4.14, 12.88], [-8.73, 6.31, 13.19], [-7.27, 5.81, 14.76], [-8.72, 4.2, 15.06], [-8.72, 7.47, 16.61], [-7.27, 5.87, 16.95], [-0.05, 5.35, 18.52], [-1.46, 3.75, 18.78], [-5.82, 2.82, 7.34], [-7.27, 1.29, 7.58], [-5.82, 0.75, 9.15], [-5.82, 2.92, 9.43], [-7.27, 2.42, 11.01], [-5.82, 0.83, 11.32], [-7.27, 0.36, 12.88], [-7.27, 2.53, 13.19], [-5.82, 2.03, 14.76], [-7.27, 0.42, 15.06], [-7.27, 3.7, 16.64], [-5.82, 2.09, 16.96], [-7.29, 1.63, 18.51], [-8.66, -0.01, 18.72], [-6.41, 7.03, 33.01], [-0.61, 4.48, 32.01], [-4.97, 7.06, 32.01], [-7.1, 5.77, 32.01], [-8.59, 5.77, 30.9], [-5.69, 5.74, 29.76], [-7.88, 7.05, 29.76], [-7.84, 4.52, 29.76], [-6.41, 7.03, 28.65], [-0.62, 4.51, 27.54], [-4.94, 7.06, 27.54], [-7.12, 5.74, 27.54], [-8.59, 5.77, 26.42], [-5.7, 5.74, 25.33], [-7.89, 7.06, 25.31], [-7.85, 4.49, 25.33], [-6.41, 7.04, 24.21], [-0.61, 4.57, 23.13], [-4.94, 6.95, 23.14], [-7.14, 5.72, 23.18], [-8.52, 5.77, 21.9], [-5.42, 5.62, 20.49], [-7.5, 6.96, 20.95], [-7.69, 4.36, 21.14], [-2.04, 7.03, 33.01], [-4.97, 4.48, 32.01], [-0.61, 7.06, 32.01], [-2.74, 5.77, 32.01], [-4.23, 5.77, 30.9], [-1.32, 5.74, 29.76], [-3.52, 7.05, 29.76], [-3.47, 4.52, 29.76], [-2.05, 7.03, 28.65], [-4.98, 4.51, 27.54], [-0.58, 7.06, 27.54], [-2.76, 5.74, 27.54], [-4.23, 5.77, 26.42], [-1.33, 5.76, 25.29], [-3.49, 7.06, 25.31], [-3.47, 4.52, 25.29], [-2.02, 7.04, 24.15], [-5.0, 4.49, 23.01], [-0.68, 7.06, 22.84], [-2.78, 5.73, 23.12], [-4.18, 5.7, 21.89], [-0.87, 5.8, 20.36], [-3.35, 7.12, 21.13], [-3.12, 4.74, 20.58], [-8.59, 3.25, 33.01], [-2.79, 0.7, 32.01], [-7.15, 3.28, 32.01], [-0.56, 1.99, 32.01], [-2.04, 1.99, 30.9], [-7.87, 1.96, 29.76], [-1.34, 3.27, 29.76], [-1.29, 0.74, 29.76], [-8.59, 3.25, 28.65], [-2.8, 0.73, 27.54], [-7.12, 3.27, 27.54], [-0.58, 1.96, 27.54], [-2.04, 1.99, 26.42], [-7.89, 1.96, 25.32], [-1.35, 3.28, 25.3], [-1.29, 0.73, 25.3], [-8.61, 3.24, 24.19], [-2.8, 0.79, 23.11], [-7.12, 3.18, 23.15], [-0.62, 1.96, 23.09], [-2.1, 1.99, 21.86], [-7.58, 1.8, 20.48], [-1.08, 3.29, 21.09], [-1.3, 0.88, 20.56], [-4.23, 3.25, 33.01], [-7.15, 0.7, 32.01], [-2.79, 3.28, 32.01], [-4.92, 1.99, 32.01], [-6.41, 1.99, 30.9], [-3.51, 1.96, 29.76], [-5.7, 3.27, 29.76], [-5.65, 0.74, 29.76], [-4.23, 3.25, 28.65], [-7.16, 0.73, 27.54], [-2.76, 3.27, 27.54], [-4.94, 1.96, 27.54], [-6.41, 1.99, 26.42], [-3.51, 1.98, 25.31], [-5.68, 3.28, 25.32], [-5.65, 0.72, 25.33], [-4.21, 3.27, 24.17], [-7.2, 0.7, 23.08], [-2.83, 3.28, 22.94], [-4.97, 1.94, 23.19], [-6.4, 1.91, 21.95], [-3.42, 2.05, 20.42], [-5.58, 3.22, 20.95], [-5.39, 0.66, 21.1]], "largest_force_eV_per_A": 0.04}, "run_times": ["structure search with the learned potential PET-MAD and D3 (180 atoms): 413 s on 16 vCPUs (AMD EPYC).", "r²SCAN+rVV10 relaxation of a slab in our DFT code, 5 runs (84 to 180 atoms): 74 to 750 s each on 16 vCPUs (AMD EPYC, Intel Xeon).", "r²SCAN+rVV10 single point of a slab in our DFT code, 5 runs (84 to 180 atoms): 84 to 556 s each on 16 vCPUs (AMD EPYC, Intel Xeon)."]}